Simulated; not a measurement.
{"formula": "Pd5CuAl4", "space_group": "P4/mmm", "property": "orbital make-up of the electronic states", "method": {"name": "r²SCAN, with Löwdin's projections of the states", "program": "our DFT code", "known_error": "In our tests on 61 crystals, our DFT code and VASP agreed within 0.05 eV on a centre and 1 point on a share nine times in ten, but another choice of orbitals often changes a share by 10 to 60% of itself, and typically moves a centre by 0.1 eV, or by 0.3 for an early metal's d and 0.7 for a metal's p."}, "notes": ["Our DFT code projects the states on free atoms' orbitals, made orthogonal by Löwdin's method, and our own script averages over energy, so counts and shares are approximate.", "A shell's centre is the mean energy of the middle 80% of its filled states, over all its element's atoms, and its marks are the means around their 10% and 90% points. Its count includes its share of the bonds, so a formally empty shell has one too.", "Energies are from the Fermi level, and states are counted down to −12 eV, or −17 for Al 3p. A shell may have gaps between its marks, so its centre is a mean and needn't be a level. Weight in a distant band can pull a mark far out, and the centre too.", "Densities of states are of both spins, and are converged to about 5%, except beside narrow peaks and in dips. Those at the Fermi level are averaged over about 0.1 eV, so beside a steep edge they take in its tail.", "The rest of the states lies in shells that aren't named, such as most elements' outer s, or in no orbital, as between the atoms. Most metals' empty p shells aren't projected on, so their neighbours' counts and shares take in part of that weight."], "values": {"filled_shells": {"Pd 4d": {"electrons_per_atom": 9.4, "centre_eV": -3.97, "lower_mark_eV": -5.9, "upper_mark_eV": -2.0}, "Cu 3d": {"electrons_per_atom": 9.8, "centre_eV": -2.46, "lower_mark_eV": -4.3, "upper_mark_eV": -1.6}, "Al 3p": {"electrons_per_atom": 2.2, "centre_eV": -4.33, "lower_mark_eV": -7.9, "upper_mark_eV": -0.7}}, "states_at_the_fermi_level_per_eV_per_atom": 0.33, "mean_states_per_eV_per_atom_in_ranges_from_the_fermi_level": {"−1.5 to 0 eV": 0.37, "−0.3 to 0 eV": 0.31, "0 to 0.3 eV": 0.31, "0 to 1.5 eV": 0.26}, "shares_at_the_fermi_level_percent": {"Al 3p": 38, "Pd 4d": 34, "Cu 3d": 3, "the rest": 24}, "states_at_the_fermi_level_per_eV_per_atom_of_its_element": {"Pd 4d": 0.22, "Cu 3d": 0.1, "Al 3p": 0.31}}, "structure": {"cell": {"a": 3.052, "c": 14.992}, "sites": [["Pd", "1a", 0, 0, 0], ["Pd", "2g", 0, 0, 0.2032], ["Pd", "2g", 0, 0, 0.4001], ["Cu", "1d", 0.5, 0.5, 0.5], ["Al", "2h", 0.5, 0.5, 0.1019], ["Al", "2h", 0.5, 0.5, 0.3067]], "relaxed_in": "r²SCAN", "starting_structure": "a calculated one from the Alexandria database"}, "ground_state": {"method": "r²SCAN", "program": "our DFT code", "energy_above_hull_meV_per_atom": 32, "magnetic_order": "none"}, "notes_on_the_results": {"notes": ["Within 1.5 eV of the Fermi level the density of states, per eV and atom and averaged over about 0.1 eV, is highest (0.73) at the lower end of that range. Within 1.5 eV of the Fermi level it is lowest (0.21) at the upper end of that range."]}, "run_times": {"this_property": ["Our DFT code, r²SCAN single point with density of states (10 atoms, 432 k-points, 2,205-point k-mesh for the density of states): 16 s on 16 vCPUs (AMD EPYC)."]}}